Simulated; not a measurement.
{"material": "amorphous SiO₂/largely crystalline HfO₂ with an oxide layer of Ag, at 10.9×10¹⁴ cations/cm²", "family": "thinner and thicker dipole layers between amorphous silica and largely crystalline hafnia", "design": {"dopant": "Ag", "codopant": null, "share": 50, "cations": 12}, "added_cations_1e14_per_cm2": {"Ag": 10.88}, "method": "Learned potentials made this structure. NEP89 quenched the two films, and PET-MAD relaxed them, and then, with every mass set to 25 u, melted the middle of the stack at 5000 K, held it at 3200 K for 4.5 ps, cooled it to 1400 K in 9 ps and then to 100 K, and relaxed it. r²SCAN at 500 eV (PAW, Γ point, dipole correction) then relaxed it for up to 12 steps, towards 0.12 eV/Å. Atoms tagged 0 stayed where the potentials put them, and those tagged 2 moved as one body. The undoped stacks' and crystalline oxides' values were calculated beforehand in the DFT code, with the same PAW files. A threshold shift is the vacuum step of a blank, which is the same stack with a layer of HfO₂, less this stack's. The blank's layer has as many cations as this one. What HSE06 adds to the blank is taken from a blank with eight. No cell was tested for whether bonds still join the silica to the hafnia.", "check_against_measurements": "At this dose the method failed its check. With La, Al and Y, mean shifts from the blank were 0.37 V off, where predicting no shift gives 0.29, though the three came out in the measured order. From the stack with no layer, which wasn't the check's zero, they were 0.20 V off. The measured values were interpolated or scaled from other doses, and the other elements and quantities are unchecked at this one. No measured shift was compared for Ag.", "limits": "There is no silicon channel, gate metal or fixed charge, and the layer was put at the interface by hand. The potentials have no explicit long-range electrostatics. PET-MAD's energies favour large dipoles more than r²SCAN's do, so it probably exaggerates differences between layers. The slab's free faces can set its gap. The melt's height is fixed by an assumed volume for each oxide, which the added thickness mostly repeats.", "note": "This is one small glass. Its step scatters from glass to glass by 0.6 to 1.2 V, depending on the layer, so only the mean of many is a prediction. A state's shares are as the DFT code divides it among the atoms, and another division would give other shares.", "zero_of_the_shifts": "The blank only adds HfO₂ to HfO₂, which should shift nothing, yet its vacuum step lies 0.41 ± 0.05 V from that of the stack with no layer, for an unknown cause. So the zero of these shifts is unsure by about that much, and those from the blank were mostly more negative than the measured ones.", "threshold_shift_of_all_cells_V": {"mean": -1.134, "standard_error": 0.082, "cells": 111, "mean_from_the_stack_with_no_layer": -0.73}, "r2SCAN": {"vacuum_step_hafnia_less_silica_eV": -0.003, "slab_gap_eV": 1.871, "highest_filled_state_shares": {"O": 0.36, "Si": 0.0, "Hf": 0.03, "Ag": 0.6}, "lowest_empty_state_shares": {"O": 0.4, "Si": 0.01, "Hf": 0.04, "Ag": 0.55}, "threshold_shift_V": -1.836, "largest_force_left_eV_per_angstrom": 0.108, "dopants": {"Ag": {"effective_coordination_number": 2.67, "oxygen_bond_angstrom": 2.245, "share_of_its_oxygens_on_Si": 0.46, "share_of_its_oxygens_on_Hf": 0.64}}, "Si_O_Si_bridges": 45, "oxygens_on_one_Si": 7, "O_O_bonds": 0}, "structure_from_the_learned_potentials": {"cell_angstrom": [10.5, 10.5, 30.0], "elements": "O O O O O Si Si O O O O O O O Si O O Si O O O Si Si Si Si O O Si O O O Si O Si O O O O O O O Si O O O Si O Si O O Si Si O O Si O Si O O Si Si O O O Si O Si O O Si O Si O O O O Hf Hf O Hf Hf O O O O O O O O Hf O O Hf Hf O Hf O Hf Hf O O O Hf O Hf Hf O Hf O Hf O O O O Hf O Hf Hf O Hf O Hf O Hf O O O O O O O O O O O O O O O Hf Hf Hf O O Ag Ag O O O Ag O O Ag Ag Ag Ag Ag Ag Ag O Ag Ag", "tags": "000100001100000111100001011101001111100100100110101111101101001110011110211212212211111222212122211111211222112122121222111211122212112221212112111111111111111111", "positions_angstrom": [[8.595, 2.858, 5.474], [7.49, 2.323, 7.784], [4.572, 2.184, 8.068], [0.487, 2.962, 11.066], [8.938, 7.068, 8.725], [7.246, 3.088, 6.375], [4.482, 1.883, 6.479], [7.182, 4.684, 6.657], [8.821, 3.217, 12.501], [4.743, 0.254, 9.823], [0.291, 10.341, 8.138], [3.583, 8.041, 6.022], [9.866, 8.601, 6.432], [5.073, 6.066, 6.586], [10.054, 2.414, 6.076], [9.554, 5.317, 11.058], [2.929, 3.248, 12.189], [4.223, 1.808, 9.595], [2.632, 1.864, 9.935], [5.875, 2.416, 5.795], [7.478, 7.368, 6.623], [3.532, 6.531, 6.626], [8.811, 2.454, 8.706], [6.478, 7.683, 12.744], [6.568, 6.095, 7.16], [8.621, 3.513, 9.863], [2.797, 9.343, 10.81], [1.94, 2.285, 11.354], [2.935, 6.519, 8.146], [1.814, 0.904, 12.229], [10.207, 0.818, 5.738], [3.209, 9.513, 6.609], [4.953, 2.854, 10.641], [10.134, 8.946, 11.83], [1.028, 8.946, 12.645], [7.666, 1.088, 13.404], [8.812, 1.092, 9.564], [2.65, 5.409, 5.812], [6.499, 6.269, 8.781], [3.042, 4.802, 10.374], [4.184, 0.282, 6.234], [2.167, 3.931, 6.353], [0.856, 5.988, 9.393], [8.343, 9.506, 8.251], [10.048, 2.59, 7.686], [5.793, 6.764, 10.136], [9.343, 2.386, 15.053], [9.527, 10.202, 9.148], [5.277, 5.447, 10.862], [0.786, 3.398, 5.65], [4.254, 4.244, 11.466], [2.331, 9.856, 12.256], [10.19, 9.933, 10.578], [4.824, 4.457, 13.036], [9.929, 6.465, 9.958], [2.064, 4.099, 7.987], [3.906, 9.334, 9.639], [4.785, 8.0, 9.774], [1.741, 9.798, 6.014], [9.564, 3.736, 11.176], [8.673, 8.107, 7.456], [3.147, 9.31, 8.212], [9.916, 7.578, 11.11], [6.547, 9.259, 13.144], [7.834, 10.003, 13.781], [3.262, 2.797, 5.948], [2.335, 5.307, 9.058], [6.824, 7.498, 11.176], [8.02, 9.685, 15.334], [8.277, 2.565, 13.891], [9.089, 9.384, 12.956], [0.245, 10.005, 6.548], [3.94, 2.833, 24.46], [5.37, 2.865, 20.881], [2.286, 4.218, 16.427], [1.498, 2.832, 24.52], [10.03, 1.792, 19.57], [2.647, 4.581, 24.095], [9.147, 8.081, 22.506], [4.15, 7.851, 20.374], [0.059, 6.331, 22.996], [9.188, 9.836, 24.456], [5.448, 6.336, 20.875], [1.984, 6.894, 14.972], [0.877, 4.872, 18.539], [0.762, 0.318, 20.327], [0.682, 2.041, 17.999], [9.187, 2.836, 24.459], [6.746, 2.834, 24.513], [2.646, 1.081, 24.094], [6.427, 1.084, 22.695], [7.406, 6.701, 13.656], [7.893, 4.583, 24.087], [4.595, 4.559, 20.294], [1.498, 9.83, 24.519], [0.061, 2.833, 22.99], [9.15, 1.09, 22.502], [1.443, 4.781, 20.43], [2.87, 0.334, 20.573], [8.479, 0.406, 19.3], [2.352, 7.385, 17.709], [4.737, 9.8, 20.871], [2.646, 8.08, 24.096], [0.372, 3.021, 20.882], [9.357, 5.537, 18.922], [5.309, 6.334, 22.986], [6.423, 4.584, 22.696], [7.894, 8.082, 24.088], [8.878, 3.616, 18.983], [2.528, 2.726, 17.802], [3.899, 1.084, 22.508], [7.656, 6.69, 18.758], [6.747, 6.334, 24.512], [3.94, 9.836, 24.466], [6.078, 5.416, 14.428], [3.898, 8.087, 22.509], [3.037, 9.269, 17.725], [7.896, 1.084, 24.086], [1.175, 1.082, 22.704], [0.062, 9.831, 22.989], [2.963, 6.065, 20.404], [5.938, 6.373, 17.621], [3.198, 0.773, 18.728], [5.309, 2.833, 22.987], [2.534, 8.981, 19.832], [3.828, 1.953, 16.512], [5.14, 4.823, 18.414], [1.173, 4.584, 22.709], [1.5, 6.331, 24.527], [3.942, 6.334, 24.463], [9.954, 6.344, 17.087], [6.748, 9.834, 24.514], [7.017, 3.48, 14.359], [2.922, 3.452, 19.66], [9.144, 4.589, 22.503], [3.896, 4.587, 22.506], [9.188, 6.333, 24.467], [4.084, 9.16, 16.048], [1.175, 8.078, 22.707], [3.714, 7.821, 14.688], [5.308, 9.834, 22.99], [1.426, 6.002, 16.771], [7.084, 5.451, 16.23], [6.425, 8.084, 22.697], [8.235, 0.049, 17.24], [0.205, 0.949, 15.898], [4.894, 7.994, 18.497], [3.346, 9.552, 13.453], [1.324, 9.842, 16.865], [8.344, 3.435, 16.842], [4.83, 6.439, 15.739], [4.999, 7.176, 13.218], [3.22, 0.772, 14.873], [3.062, 3.734, 14.443], [0.609, 8.842, 15.008], [6.806, 1.47, 20.135], [6.867, 1.645, 11.189], [0.129, 9.2, 18.747], [5.521, 2.586, 15.569], [10.367, 6.065, 20.626], [8.698, 7.684, 15.989], [7.941, 8.737, 19.475]]}, "structure_after_r2SCAN": {"cell_angstrom": [10.5, 10.5, 30.0], "elements": "O O O O O Si Si O O O O O O O Si O O Si O O O Si Si Si Si O O Si O O O Si O Si O O O O O O O Si O O O Si O Si O O Si Si O O Si O Si O O Si Si O O O Si O Si O O Si O Si O O O O Hf Hf O Hf Hf O O O O O O O O Hf O O Hf Hf O Hf O Hf Hf O O O Hf O Hf Hf O Hf O Hf O O O O Hf O Hf Hf O Hf O Hf O Hf O O O O O O O O O O O O O O O Hf Hf Hf O O Ag Ag O O O Ag O O Ag Ag Ag Ag Ag Ag Ag O Ag Ag", "tags": "000100001100000111100001011101001111100100100110101111101101001110011110211212212211111222212122211111211222112122121222111211122212112221212112111111111111111111", "positions_angstrom": [[8.595, 2.858, 5.474], [7.49, 2.323, 7.784], [4.572, 2.184, 8.068], [0.498, 3.007, 11.015], [8.938, 7.068, 8.725], [7.246, 3.088, 6.375], [4.482, 1.883, 6.479], [7.182, 4.684, 6.657], [8.832, 3.193, 12.457], [4.741, 0.256, 9.825], [0.291, 10.341, 8.138], [3.583, 8.041, 6.022], [9.866, 8.601, 6.432], [5.073, 6.066, 6.586], [10.054, 2.414, 6.076], [9.527, 5.332, 11.057], [2.938, 3.26, 12.154], [4.227, 1.81, 9.593], [2.637, 1.882, 9.908], [5.875, 2.416, 5.795], [7.478, 7.368, 6.623], [3.532, 6.531, 6.626], [8.811, 2.454, 8.706], [6.458, 7.727, 12.695], [6.568, 6.095, 7.16], [8.622, 3.533, 9.837], [2.774, 9.357, 10.798], [1.937, 2.31, 11.322], [2.935, 6.519, 8.146], [1.769, 0.932, 12.181], [10.207, 0.818, 5.738], [3.209, 9.513, 6.609], [4.968, 2.857, 10.624], [10.128, 8.954, 11.838], [1.02, 8.983, 12.647], [7.681, 1.103, 13.406], [8.814, 1.095, 9.558], [2.65, 5.409, 5.812], [6.499, 6.269, 8.781], [3.066, 4.828, 10.363], [4.184, 0.282, 6.234], [2.167, 3.931, 6.353], [0.851, 5.974, 9.392], [8.343, 9.506, 8.251], [10.048, 2.59, 7.686], [5.793, 6.777, 10.13], [9.396, 2.433, 15.008], [9.527, 10.202, 9.148], [5.294, 5.457, 10.853], [0.786, 3.398, 5.65], [4.274, 4.246, 11.454], [2.309, 9.897, 12.24], [10.174, 9.934, 10.578], [4.845, 4.454, 13.014], [9.931, 6.471, 9.963], [2.064, 4.099, 7.987], [3.894, 9.339, 9.645], [4.768, 8.001, 9.769], [1.741, 9.798, 6.014], [9.564, 3.75, 11.15], [8.673, 8.107, 7.456], [3.147, 9.31, 8.212], [9.96, 7.583, 11.108], [6.53, 9.307, 13.089], [7.817, 10.014, 13.766], [3.262, 2.797, 5.948], [2.335, 5.307, 9.058], [6.835, 7.538, 11.131], [7.951, 9.698, 15.322], [8.305, 2.577, 13.868], [9.065, 9.383, 12.945], [0.245, 10.005, 6.548], [3.979, 2.917, 24.338], [5.376, 2.945, 20.76], [2.28, 4.233, 16.372], [1.538, 2.916, 24.399], [10.028, 1.8, 19.538], [2.687, 4.665, 23.973], [9.187, 8.165, 22.384], [4.165, 7.91, 20.273], [0.099, 6.415, 22.874], [9.228, 9.92, 24.335], [5.478, 6.415, 20.748], [1.996, 6.888, 14.855], [0.854, 4.94, 18.444], [0.721, 0.29, 20.287], [0.67, 2.062, 17.97], [9.227, 2.92, 24.337], [6.786, 2.917, 24.392], [2.686, 1.165, 23.972], [6.467, 1.168, 22.574], [7.391, 6.752, 13.598], [7.933, 4.667, 23.966], [4.608, 4.642, 20.185], [1.538, 9.914, 24.397], [0.1, 2.917, 22.868], [9.19, 1.174, 22.381], [1.456, 4.852, 20.334], [2.854, 0.354, 20.525], [8.445, 0.475, 19.255], [2.272, 7.458, 17.582], [4.738, 9.87, 20.742], [2.686, 8.164, 23.974], [0.439, 3.063, 20.775], [9.361, 5.564, 18.845], [5.348, 6.418, 22.864], [6.463, 4.668, 22.575], [7.934, 8.166, 23.966], [8.883, 3.653, 18.948], [2.527, 2.734, 17.754], [3.939, 1.168, 22.387], [7.686, 6.761, 18.638], [6.787, 6.418, 24.39], [3.98, 9.92, 24.344], [6.117, 5.437, 14.388], [3.938, 8.171, 22.388], [3.043, 9.321, 17.649], [7.936, 1.168, 23.964], [1.215, 1.166, 22.583], [0.102, 9.915, 22.868], [2.979, 6.136, 20.302], [5.955, 6.432, 17.534], [3.161, 0.822, 18.683], [5.349, 2.917, 22.866], [2.536, 9.014, 19.736], [3.896, 2.009, 16.507], [5.177, 4.876, 18.307], [1.213, 4.668, 22.587], [1.54, 6.415, 24.405], [3.982, 6.418, 24.341], [9.921, 6.326, 16.953], [6.787, 9.918, 24.392], [7.055, 3.502, 14.322], [2.938, 3.555, 19.538], [9.184, 4.673, 22.382], [3.936, 4.671, 22.384], [9.228, 6.416, 24.346], [4.093, 9.181, 15.971], [1.215, 8.162, 22.586], [3.712, 7.84, 14.622], [5.348, 9.918, 22.869], [1.398, 6.019, 16.667], [7.097, 5.455, 16.163], [6.464, 8.168, 22.576], [8.221, 0.072, 17.218], [0.224, 0.983, 15.816], [4.872, 8.042, 18.372], [3.353, 9.623, 13.414], [1.377, 9.962, 16.782], [8.312, 3.401, 16.829], [4.855, 6.483, 15.656], [4.969, 7.229, 13.116], [3.377, 0.805, 14.855], [3.095, 3.728, 14.422], [0.643, 8.814, 15.023], [6.746, 1.572, 19.944], [6.838, 1.64, 11.239], [0.154, 9.159, 18.686], [5.605, 2.649, 15.617], [10.38, 6.138, 20.513], [8.745, 7.833, 16.092], [7.978, 8.768, 19.465]]}, "run_times": ["melt and quench of 2 cells with the learned potential PET-MAD, 64 runs (162 atoms): 2,714 to 6,648 s each on 4 vCPUs (AMD EPYC, Intel Xeon).", "r²SCAN relaxation, 126 runs (162 atoms): 126 to 1,139 s each on 16 vCPUs (AMD EPYC, Intel Xeon).", "HSE06 single point, 3 runs (162 atoms): 479 to 527 s each on 16 vCPUs (AMD EPYC)."]}